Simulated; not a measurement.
{"formula": "Y3Fe2Ni7", "space_group": "R-3m", "property": "magnetic ground state among collinear orders", "method": {"name": "r²SCAN", "program": "dft", "known_error": "On metals of V to Ni other than oxides and halides in our tests, it told rightly whether a magnet has a net moment or is an antiferromagnet in 82 of 96, made strong magnets' net moments 14% too large on average, and gave moments to 13 of 22 that have no magnetic order. Its competing phases and elements may have used any of our builds. Put on one zero, their energies agreed within 0.13 meV per atom in nine of ten, but about one magnetic run in fifty ended in another state."}, "notes": ["The moments are spins alone, and a site's is that within a sphere whose radius is about 0.4 of its atom's shortest bond.", "A label such as Y1 counts that element's sites, in the structure's order.", "r²SCAN puts the magnetic metals Cr, Fe and Co too low in energy beside many of their compounds, so one that has been made can seem unstable, most of all where that element is among its competing phases.", "Plain r²SCAN's moments in the antiferromagnetic metals that we tested were about right where the measured ones are large, but 1 to 2 μB too high where those are about 2 μB or less. Plain r²SCAN also gives moments, small or large, to many metals that have no magnetic order."], "caution": "Some of these results are doubtful; see the notes after them.", "values": {"magnetic_order": "antiferromagnetic", "kind_of_order_is_decided_in_this_method": false, "net_moment_μB_per_formula_unit": 0.0, "site_moments_μB": {"Y1": [0.15, -0.15], "Y2": [0.07, -0.07], "Fe": [2.91, -2.91], "Ni2": [0.45, -0.45]}, "list_of_orders": [{"order": "the ground state's order (spins opposed in none of the Fe–Fe pairs at 2.89 Å, none at 5.79 Å and all at 8.08 Å)", "energy_meV_per_magnetic_atom": -1.5}, {"order": "parallel spins", "energy_meV_per_magnetic_atom": 0}, {"order": "spins opposed in 1/3 of the Fe–Fe pairs at 2.89 Å, all at 5.79 Å and none at 8.08 Å", "energy_meV_per_magnetic_atom": 158}, {"order": "spins opposed in 1/3 of the Fe–Fe pairs at 2.89 Å, 2/3 at 5.79 Å and none at 8.08 Å", "energy_meV_per_magnetic_atom": 174}, {"order": "spins opposed in all of the Fe–Fe pairs at 2.89 Å, all at 5.79 Å and all at 8.08 Å", "energy_meV_per_magnetic_atom": 365}]}, "structure": {"cell": {"a": 5.013, "c": 24.062}, "sites": [["Y", "3a", 0, 0, 0], ["Y", "6c", 0, 0, 0.1391], ["Fe", "6c", 0, 0, 0.3321], ["Ni", "3b", 0, 0, 0.5], ["Ni", "18h", 0.1651, 0.8349, 0.4139]], "relaxed_in": "r²SCAN", "starting_structure": "a calculated one from the Alexandria database"}, "ground_state": {"method": "r²SCAN", "program": "dft", "energy_above_hull_meV_per_atom": 6}, "notes_on_the_results": {"notes": ["By their coarse meshes of k-points, the list's energies can be several meV off.", "The magnetic order is undecided, since the lowest states are too close to rank with confidence. One of them has a net moment of 6.7 μB per formula unit, and the values are for another. Spins are parallel out to 7.66 Å, and opposed in all of the Fe–Fe pairs at 8.08 Å and in all at 8.47 Å. The spins form alternating (001) layers, 8.0 Å apart.", "This is the lowest state found from 11 collinear starts. The list's distances and energies, per Fe, are from rougher runs with fewer k-points, on the structure relaxed from parallel spins. With the full k-points, and relaxed only where that promised a gain, this state lies 1.3 meV per Fe below parallel spins. Relaxing this order promised next to no gain, so its structure is the one to which the parallel start relaxed. The list leaves out further states, from +191 up."]}}